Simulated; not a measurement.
{"material": "amorphous Sn₇₃Ga₂₁Zr₆ oxide", "nominal_atomic_percent": {"Ga": 7.25, "O": 65.46, "Sn": 25.22, "Zr": 2.07}, "how_its_cells_were_made": "The learned potential PET-MAD-S 1.6 cooled 6 melts of about 100 atoms (starting temperature 2900 to 3800 K) at 64 to 84 K/ps, with its pressure corrected to DFT's, to 45% of their starting temperature, and then to 300 K in a few ps. VASP, in r²SCAN+rVV10 without spin, then relaxed each glass's atoms and volume at 0 K. Springs kept the hot anions from pairing. So fast a quench leaves more disorder than a real glass has, and the composition may really crystallise or unmix.", "cell": "Number 6 of 6. One cell's values scatter about the glass's.", "atoms_in_the_cell": {"Ga": 8, "O": 66, "Sn": 26, "Zr": 1}, "structure": {"method": "A learned potential's quench, last relaxed in r²SCAN+rVV10 by our DFT code.", "cubic_cell_side_angstrom": 10.762, "positions_angstrom": {"Ga": [[8.37, 6.49, 8.1], [10.17, 0.3, 10.35], [1.1, 8.12, 6.87], [0.47, 5.73, 9.32], [4.75, 6.41, 7.53], [6.84, 6.36, 4.96], [0.19, 2.99, 5.38], [1.72, 10.6, 4.63]], "O": [[10.53, 2.01, 9.67], [6.26, 9.14, 10.08], [8.23, 7.29, 3.85], [2.03, 9.02, 5.55], [7.35, 4.92, 8.61], [0.03, 2.88, 7.22], [8.33, 8.4, 1.5], [1.83, 4.42, 9.68], [8.39, 8.38, 8.25], [2.21, 2.19, 0.92], [5.73, 6.3, 10.66], [8.46, 6.73, 10.24], [7.1, 4.75, 4.03], [4.9, 2.54, 7.23], [1.79, 1.23, 3.25], [7.85, 0.03, 2.32], [6.86, 10.5, 7.13], [9.71, 0.29, 7.82], [3.95, 4.36, 3.91], [4.36, 10.06, 6.39], [10.74, 6.73, 2.99], [1.44, 3.89, 4.33], [10.23, 9.16, 10.24], [5.82, 7.79, 7.72], [2.89, 6.94, 3.7], [9.62, 2.14, 4.27], [9.74, 4.64, 4.81], [4.34, 2.04, 3.03], [6.26, 2.49, 5.06], [7.78, 3.01, 10.34], [5.53, 8.96, 2.05], [7.49, 2.65, 2.44], [9.94, 5.44, 7.97], [4.22, 3.11, 10.05], [3.52, 6.95, 6.26], [10.34, 0.73, 1.45], [5.65, 5.38, 6.21], [8.47, 10.04, 4.75], [1.41, 0.04, 10.41], [3.33, 9.95, 3.66], [8.02, 2.69, 7.18], [8.37, 5.22, 1.69], [4.16, 5.29, 8.81], [0.5, 6.53, 0.38], [4.82, 0.54, 9.0], [3.66, 8.72, 9.6], [2.41, 1.75, 8.64], [0.94, 6.46, 5.8], [5.52, 1.06, 0.88], [0.35, 9.94, 3.46], [1.27, 7.26, 8.6], [3.41, 10.56, 1.07], [8.18, 6.46, 6.24], [8.29, 0.18, 10.28], [10.66, 3.5, 2.09], [1.61, 8.68, 1.22], [10.0, 4.49, 10.24], [2.5, 4.21, 6.66], [1.39, 9.74, 8.0], [5.93, 10.59, 4.13], [5.58, 4.27, 1.34], [3.43, 6.81, 0.78], [10.13, 8.41, 6.15], [2.38, 4.69, 1.59], [1.16, 1.16, 5.77], [5.8, 7.87, 4.53]], "Sn": [[4.9, 8.1, 0.34], [8.22, 8.85, 10.23], [8.97, 3.85, 3.15], [2.54, 3.06, 2.89], [1.45, 10.66, 1.74], [2.6, 5.43, 5.14], [7.24, 4.95, 10.75], [1.82, 6.78, 2.01], [0.66, 3.34, 0.28], [4.76, 0.12, 2.52], [9.87, 6.67, 5.01], [5.71, 3.53, 3.27], [7.41, 1.45, 0.79], [3.87, 8.47, 4.94], [3.6, 1.2, 10.36], [6.46, 3.7, 6.78], [5.21, 9.56, 8.28], [7.21, 9.01, 3.34], [8.72, 9.72, 6.77], [1.54, 8.84, 9.85], [5.64, 0.8, 5.92], [3.3, 3.5, 8.23], [0.83, 0.95, 7.73], [9.52, 6.8, 1.36], [9.52, 0.4, 3.35], [4.01, 4.95, 0.17]], "Zr": [[9.29, 3.44, 8.52]]}}, "density": {"method": "The volume that VASP's r²SCAN+rVV10 gave after the learned potential's quench.", "known_error": "It was 4% from the measured density (root mean square) in 45 oxide glasses and dense films.", "g_per_cm3": 6.38}, "thermal_conductivity": {"method": "Calculated by the harmonic theory of Allen and Feldman, in r²SCAN+rVV10 without spin, by our plane-wave PAW DFT code. That relaxed the cell's atoms again at its volume, to 0.003 eV/Å, and found its force constants by perturbation theory, at 500 eV and Γ. They were interpolated to 4×4×4 wavevectors, with the long-ranged forces of the Born charges. A mode's diffusivity sums its couplings to the others by the heat flux, and we gave that sum's delta function a Gaussian's standard deviation of 1.1 meV, which is four spacings of the lower half of the modes. The modes have Bose–Einstein statistics, and the structure is frozen at every temperature. Anharmonicity, the long free paths of sound waves, any electrons' heat and a film's interfaces are left out.", "known_error": "It usually reads low, and it failed its check on films. For about 55 bulk oxide glasses at room temperature, it gave a median 0.8 of the measured value, and 0.65 to 1.1 for eight in ten. About a quarter of those were measured as diffusivities, which we multiplied by our own heat capacities. For 19 oxide and nitride films the median was 0.8 too, but that range was 0.5 to 1.6, and it predicted the changes between one laboratory's films no better than assuming none. In–Zn and In–Ga–Zn oxides read 0.45 to 0.75, and no oxide of Hf or Zr could be checked. Other temperatures are nearly unchecked, and the cold values can be much lower still, as Si₃N₄'s was at 100 K.", "at_300_k_w_per_m_k": 0.871, "along_x_y_and_z_at_300_k_w_per_m_k": [0.837, 0.871, 0.906], "by_temperature_w_per_m_k": {"100 K": 0.464, "150 K": 0.625, "200 K": 0.737, "250 K": 0.816, "300 K": 0.871, "400 K": 0.94, "500 K": 0.977, "600 K": 1.0}}, "dielectric_response": {"method": "Perturbation theory in r²SCAN+rVV10 by our DFT code, on a shifted 2×2×2 mesh, with the ions' part from the harmonic modes at Γ. One soft mode can dominate that part in a cell.", "known_error": "These weren't themselves checked against measurements. In 356 oxide cells both constants were a median 2% above those of a method in VASP, whose static constant erred by about 25% against measured oxides. That one was 1.6 to 1.8 times too high for five of nine films with much La or Zr, and only 0.4 to 0.6 of the four highest measured constants, those of Nb₂O₅, SrTa₂O₆, LaLuO₃ and a bismuth borate.", "electronic_dielectric_constant": 4.28, "static_dielectric_constant": 15.2, "mean_born_charges_e": {"Ga": 3.15, "O": -2.1, "Sn": 4.17, "Zr": 4.83}}, "run_times": ["r²SCAN+rVV10 relaxation, perturbation theory with a field and Allen–Feldman sums in our DFT code (101 atoms): 721 s on 16 vCPUs (AMD EPYC)."]}